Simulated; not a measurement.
{"material": "amorphous SiO₂/largely crystalline HfO₂ with an oxide layer of 75% Pb and 25% Sc", "family": "dipole layers between amorphous silica and largely crystalline hafnia", "design": {"dopant": "Sc", "codopant": "Pb", "share": 75}, "added_cations_1e14_per_cm2": {"Pb": 5.44, "Sc": 1.81}, "method": "Learned potentials made this structure. NEP89 quenched the two films, and PET-MAD relaxed them, and then, with every mass set to 25 u, melted the middle of the stack at 5000 K, held it at 3200 K for 4.5 ps, cooled it to 1400 K in 9 ps and then to 100 K, and relaxed it. r²SCAN at 500 eV (PAW, Γ point, dipole correction) then relaxed it for up to 12 steps, towards 0.12 eV/Å. Atoms tagged 0 stayed where the potentials put them, and those tagged 2 moved as one body. The undoped stacks' and crystalline oxides' values were calculated beforehand in the DFT code, with the same PAW files. A threshold shift is the vacuum step of a blank, which is the same stack with a layer of HfO₂, less this stack's.", "check_against_measurements": "This method missed its check: for six elements, differences between mean shifts were 0.32 V off, where 0.25 was allowed and predicting no change gives 0.44. That supports a large change's direction, and not its size. The other quantities are unchecked. No measured shift was compared for Pb. Measured with Sc alone, in other stacks: −0.05 V for a whole film of its oxide, with fixed charge taken out (Adachi et al., ECS Transactions 11(4), 157, 2007).", "limits": "There is no silicon channel, gate metal or fixed charge, and the layer was put at the interface by hand. The potentials have no explicit long-range electrostatics. PET-MAD's energies favour large dipoles more than r²SCAN's do, so it probably exaggerates differences between layers. The slab's free faces can set its gap. The melt's height is fixed by an assumed volume for each oxide, which the added thickness mostly repeats.", "note": "This is one small glass. Its step scatters from glass to glass by 0.6 to 1.2 V, depending on the layer, so only the mean of many is a prediction. A state's shares are as the DFT code divides it among the atoms, and another division would give other shares.", "zero_of_the_shifts": "The blank only adds HfO₂ to HfO₂, which should shift nothing, yet its vacuum step lies 0.26 ± 0.05 V from that of the stack with no layer, for an unknown cause. So the zero of these shifts is unsure by about that much, and those from the blank were mostly more negative than the measured ones.", "threshold_shift_of_all_cells_V": {"mean": -0.781, "standard_error": 0.069, "cells": 127, "mean_from_the_stack_with_no_layer": -0.507}, "r2SCAN": {"vacuum_step_hafnia_less_silica_eV": -1.549, "slab_gap_eV": 3.731, "highest_filled_state_shares": {"O": 0.71, "Si": 0.02, "Hf": 0.01, "Sc": 0.01, "Pb": 0.25}, "lowest_empty_state_shares": {"O": 0.39, "Si": 0.0, "Hf": 0.58, "Sc": 0.02, "Pb": 0.01}, "threshold_shift_V": -0.074, "largest_force_left_eV_per_angstrom": 0.11, "dopants": {"Pb": {"effective_coordination_number": 3.64, "oxygen_bond_angstrom": 2.371, "share_of_its_oxygens_on_Si": 0.4, "share_of_its_oxygens_on_Hf": 0.55}, "Sc": {"effective_coordination_number": 5.07, "oxygen_bond_angstrom": 2.093, "share_of_its_oxygens_on_Si": 0.18, "share_of_its_oxygens_on_Hf": 0.82}}, "Si_O_Si_bridges": 43, "oxygens_on_one_Si": 10, "O_O_bonds": 0}, "structure_from_the_learned_potentials": {"cell_angstrom": [10.5, 10.5, 29.0], "elements": "O Si O Si O O O Si Si Si Si O O O O O O O Si O O O O O O O O Si Si O O O Si Si Si Si O O O O O Si O Si Si O O Si O O O Si Si Si O O Si O O O O O O O O O O Si Si O O Si O O O O Hf O Hf O Hf O O O O O O O Hf O O O O Hf O Hf Hf Hf Hf Hf O O O O O O O O Hf Hf O O O O O O O O Hf Hf O O Hf O Hf O O Hf O Hf O Hf O O Hf O Hf O Hf Hf O Hf O O O O Sc O O O O O Pb Pb O Pb Pb Pb O Sc Pb", "tags": "11100011011101111000110011011101001011001111000111100000000100000100000112211211111112122112122122112222121111211122211212222222211211212212112211111111111111111", "positions_angstrom": [[3.038, 2.497, 14.692], [2.353, 9.909, 14.93], [6.301, 2.616, 9.417], [8.991, 2.382, 6.18], [5.299, 9.043, 7.08], [9.316, 6.219, 5.094], [8.708, 4.073, 13.896], [8.184, 1.083, 11.596], [4.609, 7.704, 7.662], [2.613, 2.6, 10.882], [5.747, 2.761, 10.926], [1.918, 9.365, 9.151], [9.418, 9.768, 7.442], [0.228, 6.672, 11.94], [7.017, 5.495, 9.506], [1.758, 6.798, 9.786], [4.344, 5.241, 9.377], [3.86, 3.095, 7.968], [1.38, 1.75, 6.539], [6.755, 5.609, 5.087], [1.932, 2.834, 12.329], [4.22, 7.904, 9.216], [10.026, 8.776, 5.093], [5.055, 3.831, 5.828], [1.834, 0.415, 13.744], [8.421, 1.174, 9.976], [8.08, 2.36, 7.534], [5.64, 5.563, 10.377], [0.194, 6.839, 10.335], [3.043, 8.406, 11.448], [10.437, 7.407, 7.292], [5.825, 4.289, 11.408], [5.292, 5.45, 5.76], [2.692, 6.386, 6.111], [2.388, 0.409, 9.04], [8.342, 5.941, 8.72], [5.534, 6.797, 11.363], [9.712, 5.724, 9.607], [0.071, 2.704, 6.453], [8.96, 0.892, 5.476], [2.273, 3.801, 9.803], [9.322, 2.565, 13.813], [0.343, 2.488, 14.378], [2.721, 8.132, 9.896], [9.948, 10.167, 5.944], [8.339, 5.241, 7.279], [8.464, 3.611, 5.261], [7.414, 1.617, 8.792], [9.34, 2.003, 12.273], [6.7, 1.849, 11.884], [4.211, 2.351, 11.082], [4.161, 2.634, 6.446], [5.199, 0.071, 7.594], [8.218, 5.172, 5.66], [0.951, 0.298, 5.941], [2.693, 2.35, 5.774], [10.4, 7.28, 5.661], [2.547, 5.174, 7.204], [3.906, 0.121, 8.573], [10.186, 8.322, 9.804], [8.208, 7.57, 8.561], [5.4, 6.366, 7.127], [3.919, 6.022, 5.077], [6.625, 0.3, 8.302], [1.715, 1.569, 8.103], [2.145, 1.108, 10.462], [4.995, 1.237, 6.468], [9.597, 8.398, 8.292], [3.162, 4.442, 8.532], [3.12, 7.67, 7.005], [1.366, 6.71, 5.26], [1.801, 2.057, 13.768], [1.271, 9.824, 16.131], [1.766, 9.773, 23.919], [1.767, 6.275, 23.923], [2.845, 5.171, 19.046], [9.413, 4.732, 19.686], [1.764, 2.772, 23.919], [6.208, 9.751, 18.365], [0.148, 6.352, 20.256], [6.723, 6.422, 18.812], [2.876, 8.478, 14.389], [2.107, 6.571, 16.831], [0.121, 2.913, 20.191], [4.689, 6.439, 15.394], [4.171, 4.525, 21.909], [5.136, 9.831, 20.181], [9.421, 4.531, 21.908], [2.917, 8.024, 23.494], [3.761, 10.45, 15.612], [10.106, 9.841, 20.097], [9.424, 8.023, 21.91], [4.997, 7.407, 17.999], [2.913, 1.023, 23.492], [6.692, 1.026, 22.106], [3.872, 5.785, 17.013], [0.331, 9.773, 22.389], [5.582, 6.275, 22.394], [0.122, 6.443, 17.015], [9.348, 7.882, 19.775], [9.418, 1.03, 21.907], [1.446, 4.525, 22.105], [9.457, 9.777, 23.857], [9.455, 2.777, 23.859], [5.316, 6.182, 20.331], [9.459, 6.275, 23.865], [7.508, 0.711, 18.778], [0.014, 8.234, 18.072], [0.948, 10.14, 18.064], [9.215, 1.348, 19.725], [6.696, 4.526, 22.103], [5.687, 4.679, 18.241], [8.003, 6.145, 20.355], [0.238, 4.572, 18.004], [4.167, 1.024, 21.909], [7.018, 6.274, 23.922], [4.208, 9.776, 23.867], [2.389, 9.977, 19.49], [3.884, 1.864, 16.405], [8.163, 1.025, 23.491], [5.49, 2.642, 20.181], [4.208, 6.272, 23.862], [8.167, 8.024, 23.493], [1.451, 8.024, 22.103], [2.914, 4.522, 23.493], [7.015, 2.777, 23.92], [6.698, 8.023, 22.105], [5.578, 2.776, 22.393], [7.017, 9.773, 23.92], [3.754, 0.908, 19.797], [8.162, 1.692, 14.593], [5.579, 9.774, 22.394], [2.359, 1.458, 17.82], [6.296, 9.407, 16.448], [0.328, 2.775, 22.39], [8.059, 10.116, 12.189], [8.165, 4.525, 23.492], [1.442, 1.024, 22.102], [4.409, 4.372, 19.9], [0.33, 6.276, 22.393], [8.187, 3.162, 19.229], [1.783, 3.363, 18.489], [4.173, 8.03, 21.912], [4.205, 2.774, 23.861], [4.914, 0.966, 18.143], [10.087, 6.568, 15.197], [6.479, 2.521, 18.328], [3.238, 3.753, 17.046], [2.943, 2.789, 20.037], [10.256, 1.178, 18.102], [5.792, 2.541, 16.362], [5.996, 8.852, 13.745], [6.458, 3.275, 14.303], [2.573, 6.788, 12.939], [7.496, 8.365, 19.047], [7.976, 9.776, 14.498], [5.605, 8.997, 11.542], [3.257, 7.744, 19.796], [8.723, 6.119, 18.059], [4.892, 8.479, 15.289], [8.911, 6.296, 13.392]]}, "structure_after_r2SCAN": {"cell_angstrom": [10.5, 10.5, 29.0], "elements": "O Si O Si O O O Si Si Si Si O O O O O O O Si O O O O O O O O Si Si O O O Si Si Si Si O O O O O Si O Si Si O O Si O O O Si Si Si O O Si O O O O O O O O O O Si Si O O Si O O O O Hf O Hf O Hf O O O O O O O Hf O O O O Hf O Hf Hf Hf Hf Hf O O O O O O O O Hf Hf O O O O O O O O Hf Hf O O Hf O Hf O O Hf O Hf O Hf O O Hf O Hf O Hf Hf O Hf O O O O Sc O O O O O Pb Pb O Pb Pb Pb O Sc Pb", "tags": "11100011011101111000110011011101001011001111000111100000000100000100000112211211111112122112122122112222121111211122211212222222211211212212112211111111111111111", "positions_angstrom": [[2.741, 3.072, 14.48], [2.014, 10.474, 14.88], [6.213, 2.62, 9.366], [8.991, 2.382, 6.18], [5.299, 9.043, 7.08], [9.316, 6.219, 5.094], [8.394, 4.554, 13.752], [8.09, 1.255, 11.627], [4.609, 7.704, 7.662], [2.48, 2.715, 10.799], [5.645, 2.796, 10.868], [1.934, 9.387, 9.213], [9.418, 9.768, 7.442], [0.102, 6.778, 11.951], [7.008, 5.489, 9.474], [1.761, 6.845, 9.881], [4.332, 5.229, 9.407], [3.86, 3.095, 7.968], [1.38, 1.75, 6.539], [6.755, 5.609, 5.087], [1.66, 3.125, 12.116], [4.218, 7.892, 9.219], [10.026, 8.776, 5.093], [5.055, 3.831, 5.828], [1.471, 0.925, 13.674], [8.36, 1.246, 10.008], [8.08, 2.36, 7.534], [5.651, 5.588, 10.369], [0.176, 6.88, 10.351], [3.144, 8.478, 11.48], [10.437, 7.407, 7.292], [5.87, 4.306, 11.381], [5.292, 5.45, 5.76], [2.692, 6.386, 6.111], [2.394, 0.43, 9.063], [8.342, 5.941, 8.72], [5.61, 6.834, 11.347], [9.717, 5.751, 9.605], [0.071, 2.704, 6.453], [8.96, 0.892, 5.476], [2.148, 3.855, 9.675], [9.038, 3.058, 13.722], [0.08, 3.094, 14.249], [2.747, 8.157, 9.948], [9.948, 10.167, 5.944], [8.339, 5.241, 7.279], [8.464, 3.611, 5.261], [7.378, 1.642, 8.79], [9.079, 2.407, 12.22], [6.508, 1.814, 11.832], [4.077, 2.558, 11.062], [4.161, 2.634, 6.446], [5.199, 0.071, 7.594], [8.218, 5.172, 5.66], [0.951, 0.298, 5.941], [2.693, 2.35, 5.774], [10.4, 7.28, 5.661], [2.547, 5.174, 7.204], [3.906, 0.121, 8.573], [10.186, 8.359, 9.794], [8.208, 7.57, 8.561], [5.4, 6.366, 7.127], [3.919, 6.022, 5.077], [6.625, 0.3, 8.302], [1.715, 1.569, 8.103], [2.128, 1.168, 10.466], [4.995, 1.237, 6.468], [9.597, 8.398, 8.292], [3.162, 4.442, 8.532], [3.12, 7.67, 7.005], [1.366, 6.71, 5.26], [1.486, 2.553, 13.62], [0.899, 10.396, 16.05], [1.232, 10.551, 23.726], [1.233, 7.053, 23.73], [2.315, 5.9, 18.804], [8.911, 5.495, 19.495], [1.23, 3.55, 23.726], [5.762, 10.563, 18.224], [-0.369, 7.12, 20.072], [6.211, 7.167, 18.608], [2.588, 9.071, 14.338], [1.575, 7.172, 16.5], [-0.367, 3.692, 20.008], [4.175, 6.975, 15.129], [3.637, 5.303, 21.717], [4.617, 10.577, 19.995], [8.886, 5.308, 21.715], [2.382, 8.801, 23.302], [3.385, 11.08, 15.566], [9.612, 10.611, 19.888], [8.89, 8.8, 21.717], [4.473, 8.074, 17.655], [2.379, 1.801, 23.299], [6.158, 1.803, 21.913], [3.348, 6.428, 16.786], [-0.204, 10.551, 22.197], [5.047, 7.052, 22.201], [-0.402, 7.169, 16.807], [8.827, 8.637, 19.582], [8.883, 1.807, 21.714], [0.912, 5.303, 21.912], [8.923, 10.555, 23.665], [8.921, 3.555, 23.666], [4.783, 6.97, 20.116], [8.925, 7.052, 23.672], [7.057, 1.49, 18.622], [-0.479, 8.954, 17.9], [0.471, 10.866, 17.928], [8.758, 2.124, 19.528], [6.162, 5.304, 21.911], [5.17, 5.401, 18.073], [7.479, 6.893, 20.16], [-0.282, 5.304, 17.811], [3.633, 1.802, 21.716], [6.484, 7.052, 23.729], [3.674, 10.554, 23.674], [1.886, 10.698, 19.369], [3.47, 2.545, 16.256], [7.628, 1.803, 23.298], [4.963, 3.423, 20.017], [3.674, 7.05, 23.67], [7.633, 8.802, 23.3], [0.917, 8.802, 21.91], [2.379, 5.3, 23.3], [6.48, 3.554, 23.727], [6.164, 8.801, 21.912], [5.043, 3.554, 22.2], [6.483, 10.551, 23.727], [3.238, 1.667, 19.615], [7.926, 2.182, 14.552], [5.045, 10.551, 22.201], [1.909, 2.132, 17.681], [5.902, 10.128, 16.348], [-0.206, 3.553, 22.197], [8.152, 10.339, 12.339], [7.631, 5.303, 23.3], [0.908, 1.802, 21.91], [3.871, 5.136, 19.708], [-0.204, 7.054, 22.201], [7.704, 3.921, 19.067], [1.252, 4.059, 18.284], [3.639, 8.808, 21.719], [3.67, 3.552, 23.669], [4.462, 1.737, 18.012], [9.45, 7.297, 15.032], [5.995, 3.307, 18.183], [2.733, 4.407, 16.856], [2.42, 3.55, 19.84], [9.825, 1.958, 17.918], [5.361, 3.257, 16.229], [5.814, 9.179, 13.76], [6.187, 3.682, 14.113], [2.384, 7.139, 13.194], [6.963, 9.107, 18.896], [7.77, 10.198, 14.601], [5.576, 9.051, 11.522], [2.777, 8.492, 19.578], [8.204, 6.878, 17.878], [4.567, 9.05, 15.238], [8.597, 6.739, 13.071]]}, "run_times": ["melt and quench of 2 cells with the learned potential PET-MAD, 64 runs (161 atoms): 2,574 to 8,389 s each on 4 vCPUs (AMD EPYC, Intel Xeon).", "r²SCAN relaxation, 128 runs (161 atoms): 114 to 1,259 s each on 16 vCPUs (AMD EPYC, Intel Xeon).", "HSE06 single point, 4 runs (161 atoms): 429 to 962 s each on 16 vCPUs (AMD EPYC, Intel Xeon)."]}